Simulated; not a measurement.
{"formula": "Ba2Si", "space_group": "Pnma", "property": "surface energy and band edges", "of": {"face": "(0 0 1)", "termination": "Ba, with Si at 0.73 Å beneath it as cut"}, "method": {"name": "r²SCAN on a slab, with HSE06 for the band edges that are marked so", "program": "dft", "known_error": "In our tests on ten faces, ionisation energies were on average 0.4 eV off in HSE06 and 0.8 in r²SCAN, and up to 1.1 and 1.7 too low (MgO), and seven faces' affinities 0.3 and 0.4 eV off on average, and up to 0.9 and 1.2; the surface energy is untested."}, "notes": ["The cut breaks 4.4 Ba–Si (3.32 Å) bonds per nm², besides 13.1 Ba–Ba (3.93 to 4.31 Å) and 8.7 Ba–Si (4.07 Å) contacts, for the two new faces together.", "The slab is bare and stoichiometric. A learned potential (PET-OMat) chose its cut and starting positions, from which r²SCAN relaxed it, with its middle held. A reconstruction may have been missed."], "caution": "The crystal's structure or ground state is in some doubt; see the notes after the results.", "structure": {"cell": {"a": 8.465, "b": 5.411, "c": 10.121}, "sites": [["Ba", "4c", 0.0189, 0.25, 0.1715], ["Ba", "4c", 0.1464, 0.25, 0.5835], ["Si", "4c", 0.2492, 0.25, 0.9003]], "relaxed_in": "r²SCAN", "starting_structure": "a calculated one from the Materials Project", "slab": {"atoms": 36, "thickness_A": 30.4, "surface_cell": {"a": 5.41, "b": 8.46, "gamma": 90.0}}}, "values": {"surface_energy_J_per_m2": 0.45, "ionisation_energy_eV": 1.87, "electron_affinity_eV": 1.72, "ionisation_energy_hse06_eV": 1.93, "electron_affinity_hse06_eV": 1.63, "gap_at_face_eV": 0.16, "tensile_surface_stress_averaged_over_directions_N_per_m": 0.2, "outer_atoms_move_out_from_slab_middle_A": {"Ba": -0.03}}, "ground_state": {"method": "r²SCAN", "program": "dft", "energy_above_hull_meV_per_atom": 0, "magnetic_order": "none"}, "notes_on_the_results": {"notes": ["The remaining notes are on the crystal's structure and ground state.", "In r²SCAN, a gap as narrow as this crystal's is often half the real one, or less."]}, "run_times": {"this_property": ["The learned potential PET-OMat, first guess at the structure, which DFT may not use (12 atoms): 9 s on 4 vCPUs (AMD EPYC).", "The learned potential PET-OMat, screening and relaxations of candidate slabs, 3 runs (at most 128 atoms): from 57 s (1 face) to 3.8 min (13 faces) on 16 vCPUs (AMD EPYC), summing to 6.0 min.", "r²SCAN relaxation in a fixed cell, 13 runs (cell with vacuum): from 20 s (24 atoms, 15 k-points, 5 steps) to 2.6 min (36 atoms, 21 k-points, 6 steps) on 16 vCPUs (Intel Xeon), summing to 13 min.", "r²SCAN single point, 14 runs: from 13 s (12 atoms, 500 k-points) to 3.5 min (36 atoms, 50 k-points, cell with vacuum) on 16 vCPUs, summing to 14 min.", "r²SCAN single point, 8 runs: from 26 s (12 atoms, 108 k-points) to 60 s (24 atoms, 8 k-points, cell with vacuum) on 4 vCPUs (Intel Xeon), summing to 5.0 min.", "r²SCAN single point with band energies, 5 runs (36 atoms, cell with vacuum): from 60 s (18 k-points, bands at 18 k-points) to 2.2 min (50 k-points, bands at 18 k-points) on 16 vCPUs (Intel Xeon), summing to 8.0 min.", "r²SCAN single point with band energies, 2 runs (12 atoms, bands at 1 k-point): 14 s (32 k-points) and 15 s (54 k-points) on 4 vCPUs (Intel Xeon).", "HSE06 single point with band energies, 2 runs (12 atoms, 32 k-points): 14 s (bands at 2 k-points) and 35 s (bands at 4 k-points) on 32 vCPUs (AMD EPYC).", "HSE06 single point, 5 runs (24 atoms, cell with vacuum): from 59 s (6 k-points) to 3.3 min (8 k-points) on 16 vCPUs (Intel Xeon), summing to 10 min.", "Together these used 14 vCPU-hours.", "These runs were for 5 cuts of its faces together."]}}